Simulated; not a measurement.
{"subject": "A step of wet etching: the Ge–H bond of GeH(GeH₃)₂–H, attacked in water by HO₂⁻, as an oxidant, with 1 further water molecule", "context": "The cluster is a free molecule that stands for one site of germanium, with no lattice to hold it. The etchant is met in the SC-1 clean. Clusters and etchants are crossed systematically, so this needn't be a workable etch, and one step's rate isn't a film's etch rate.", "cluster_smiles": "[GeH3][GeH:1]([GeH3])[H:2]", "etchant_smiles": "[O-:3][OH:4]", "numbered_atoms": "1 is the centre, 2 leaves it, and 3 or an atom like it attacks, and parts from 4. Protons on N, O, S and halogens are free to move, so the names are of the starting forms.", "total_charge": -1, "method": {"search": "A learned potential (OrbMol-v2), with a correction for the solvent that we fitted to DFT, searched at random for the complexes, intermediates and saddles, with protons passing directly or by way of the other molecules. It kept only paths on which the named etchant breaks the named bond, though a water may bind the centre too, and which leave the cluster's other bonds whole. So an attack by another of the molecules, on another bond or on a capping group may be faster. Most of that search ran on a quicker network that we taught to copy the potential, which then refined the lowest. All structures are closed shells, so no path by way of radicals, or of the solid's own electrons and holes, was searched.", "structures_and_vibrations": "B3LYP-D4 in PySCF, in a C-PCM continuum of water with SMD's radii (but at least 2 Å for metals), then converged the lowest candidates, followed each saddle downhill to both its ends by relaxations in short steps, and gave the vibrations, by differences of its forces. Its basis is def2-SVP on H to F, and def2-TZVP on heavier atoms without the main groups' f functions, with diffuse functions on N, chalcogens and halogens. Every structure, vibration and energy here is from DFT or beyond. ", "energies": "Final energies are single points by PySCF, in the def2-TZVPD basis with density fitting, in SMD's continuum of water at 25 °C, with SMD18's radii for Br and I and at least 2 Å for each metal. Elements past Kr have def2's scalar-relativistic core potentials, and there is no other relativity, no spin–orbit coupling and no counterpoise correction. The second continuum is C-PCM, with 1.2 times the van der Waals radii (1.32 Å for H, and at least 2.4 Å for metals) and no surface tensions. The values in a vacuum are on the same structures. There most ions with two or more negative charges don't bind their last electrons, which only the basis holds in. CCSD(T) is a composite estimate of its basis limit in a vacuum, with ωB97M-V's solvation energy added: Hartree–Fock in quadruple zeta, MP2's correlation extrapolated from triple and quadruple zeta (both by PySCF), and Psi4's DLPNO-CCSD(T) less its local MP2 in triple zeta, with its normal cut-offs, but for a tight one on pairs and looser ones on triples. The bases are jun-cc-pV(n+d)Z for H, B to F and Al to Cl, cc-pwCVnZ for the d block, and aug-cc-pwCVnZ less its highest diffuse shell for the heavier p block, with core potentials from Cu on. The d block's outer cores and the heavier p block's d shells are correlated, and other cores are frozen. On 14 small reactions of ours, the local approximation was 0.014 eV (0.6% of their mean size) from canonical CCSD(T) on average, and at most 0.04 eV (3%), and bound every complex a little too weakly.", "charges_and_bond_orders": "Charges, Wiberg's bond orders (both in intrinsic atomic orbitals) and frontier levels are ωB97M-V's in SMD. Atoms are numbered by their lines in that point's own structure, and angles are in degrees.", "free_energies": "A free energy adds to each method's energy the zero-point and thermal terms of a rigid rotor and harmonic oscillator, with Grimme's free-rotor entropy for soft modes, at 1 mol/L. Each state is the lowest arrangement that was found for it, with no symmetry number or entropy of conformers, so values are for one bond. Changes of conformer and of hydrogen bonds, the moves of protons away from an intermediate's centre or within the reactants' and products' complexes, and a metal's uptake of water are all taken to be fast.", "barriers_and_rates": "The barrier is the largest rise in free energy along the path, from the separate reactants, their complex, or any intermediate that is reached before that rise's top. B3LYP-D4, with estimated thermal terms, judges which minima off the path are so reached. But where such a minimum seemed deep enough to raise the barrier, and its way in lay within about 30 kJ/mol of that top, ωB97M-V at 25 °C settles it for all methods. Every method's barrier is along the path that is lowest by ωB97M-V, which needn't be its own lowest. Rates are Eyring's, with no tunnelling or recrossing. The continuum is that of pure water at 25 °C at every temperature, which is a rough stand-in for a hot or concentrated bath, and its own entropy is counted in the energy. Bringing molecules together costs a gas's entropy here, so a barrier from the separate reactants probably grows too fast with temperature, by roughly 15 kJ/mol in 100 K, and these rates give no reliable activation energy."}, "known_errors": "These calculations missed their check against measurements, in every method. On 31 measured rates of molecules in water, ωB97M-V's barriers are 13 kJ/mol (17%) off on average, which is over a hundredfold in rate. It orders 49 of 53 clearly different pairs of molecules' rates rightly, but its differences are about as far off as the measured ones are large. Against 19 etch rates of Si, Ge and their compounds, each taken as one site's barrier, it's 27 kJ/mol (30%) off, and orders only 16 of 21 clear pairs rightly, so it doesn't predict selectivities. Its 22 activation energies are 30 kJ/mol (51%) too low on average. No molecule tested an oxidation, fluoride's attack on Si, or any bond of Si or Ge but Si–O, and nothing tested HfO₂, ZrO₂, a low-k film or any III–V compound but AlN. For bonds of Ge, ωB97M-V rightly makes SiGe slower than Si in TMAH, but with a barrier 40 kJ/mol (46%) too high. That of Ge in H₂O₂ is 57 (83%) too high, which wrongly makes it slower than Si there, though it really etches far faster. The continuum alone hydrates a small ion too weakly, so with few waters the separate reactants lie too high, by tens of kJ/mol where there are none, and the levels above them are too low. The barrier can still be much higher, with so little water to carry a proton or hydrate the group that leaves. In our oxidations by peroxides, ωB97M-V is on average 14 kJ/mol (about 12% of the barrier) above CCSD(T) at 100 highest saddles whose O–O is over 1.7 Å, by up to 49, but on average level with it at 292 shorter ones. So a barrier with a long O–O is probably too high, and its choice between two mechanisms with unlike O–O lengths is unreliable. The products' complex is the lowest oxidised form that was found, which may lie further steps beyond the last saddle. In our own tests, three new searches in place of the one, with an earlier and less thorough way of following them up, moved 102 barriers by 4 kJ/mol (6%) on average, 13 of them by over 10, and by at most 26. Converging and vibrating the structures again in a triple-zeta basis on every atom moved 21 smaller cases' barriers by 1.2 kJ/mol (1.4%) on average, and by at most 4. The forces leave out the grid's response. Adding it, on a finer grid, moved 34 structures' free energies by 0.3 kJ/mol on average (0.4% of a typical barrier), and by at most 3.", "separate_reactants": {"about": "The zero of every level is the cluster alone at 1 mol/L, and the etchant together with its waters at 1 mol/L, each in the continuum.", "cluster": {"centre": "Ge2", "centre's_charge": 0.15, "centre's_neighbours": [{"atoms": "Ge2–H7", "group": "H, which leaves", "length_ang": 1.546, "bond_order": 0.97, "charge": -0.08}, {"atoms": "Ge2–Ge1", "group": "GeH₃", "length_ang": 2.437, "bond_order": 0.99, "charge": 0.28, "angle_from_the_leaving_atom": 110}, {"atoms": "Ge2–Ge3", "group": "GeH₃", "length_ang": 2.437, "bond_order": 0.99, "charge": 0.28, "angle_from_the_leaving_atom": 110}, {"atoms": "Ge2–H8", "group": "H", "length_ang": 1.546, "bond_order": 0.97, "charge": -0.08, "angle_from_the_leaving_atom": 107}], "highest_filled_eV": -9.348, "lowest_empty_eV": 1.337}, "etchant_with_its_waters": {"molecules": "HO₂⁻ + H₂O", "highest_filled_eV": -8.452}}, "mechanism": "oxidation in one step", "lowest_path_found": [{"point": "the reactants' complex", "molecules": "Ge₃H₈ + HO₂⁻ + H₂O", "free_energy_at_25_C_kJ_per_mol": {"ωB97M-V": 29.2, "PBE0-D3(BJ)": 29.1, "r²SCAN-D4": 28.7, "LC-ωPBE-D3(BJ)": 29.6, "ωB97M-V in C-PCM": 39.2}, "energy_without_thermal_terms_by_ωB97M-V_kJ_per_mol": -19.1, "centre": "Ge2", "centre's_charge": 0.14, "centre's_neighbours": [{"atoms": "Ge2–H4", "group": "H, which leaves", "length_ang": 1.545, "bond_order": 0.96, "charge": -0.08}, {"atoms": "Ge2–Ge1", "group": "GeH₃", "length_ang": 2.436, "bond_order": 1.0, "charge": 0.27, "angle_from_the_leaving_atom": 110}, {"atoms": "Ge2–Ge3", "group": "GeH₃", "length_ang": 2.435, "bond_order": 1.0, "charge": 0.28, "angle_from_the_leaving_atom": 110}, {"atoms": "Ge2–H11", "group": "H", "length_ang": 1.546, "bond_order": 0.97, "charge": -0.07, "angle_from_the_leaving_atom": 107}]}, {"point": "saddle 1", "what": "Between the two ends of its descents, Ge2–O5 forms, H4–O5 forms, Ge2–H4 breaks and O5–O6 breaks.", "unstable_mode_per_cm": "771i", "that_mode_mostly_changes": ["H4–O5", "Ge2–H4"], "free_energy_at_25_C_kJ_per_mol": {"ωB97M-V": 128.7, "PBE0-D3(BJ)": 107.2, "r²SCAN-D4": 78.7, "LC-ωPBE-D3(BJ)": 151.4, "ωB97M-V in C-PCM": 130.6}, "energy_without_thermal_terms_by_ωB97M-V_kJ_per_mol": 89.3, "centre": "Ge2", "centre's_charge": 0.16, "centre's_neighbours": [{"atoms": "Ge2–H4", "group": "H, which leaves", "length_ang": 1.644, "bond_order": 0.65, "charge": 0.07}, {"atoms": "Ge2–Ge1", "group": "GeH₃", "length_ang": 2.441, "bond_order": 0.97, "charge": 0.27, "angle_from_the_leaving_atom": 108}, {"atoms": "Ge2–Ge3", "group": "GeH₃", "length_ang": 2.433, "bond_order": 0.99, "charge": 0.27, "angle_from_the_leaving_atom": 110}, {"atoms": "Ge2–O5", "group": "O(O)", "length_ang": 2.727, "bond_order": 0.19, "charge": -0.72, "hydrogen_bonds_accepted": 0, "angle_from_the_leaving_atom": 21}, {"atoms": "Ge2–H11", "group": "H", "length_ang": 1.549, "bond_order": 0.95, "charge": -0.08, "angle_from_the_leaving_atom": 108}], "other_changing_bonds": [{"atoms": "H4–O5", "length_ang": 1.326, "bond_order": 0.3}, {"atoms": "O5–O6", "length_ang": 1.77, "bond_order": 0.65}]}, {"point": "the products' complex", "molecules": "Ge₃H₇O⁻ + 2 H₂O", "free_energy_at_25_C_kJ_per_mol": {"ωB97M-V": -332.3, "PBE0-D3(BJ)": -334.7, "r²SCAN-D4": -339.1, "LC-ωPBE-D3(BJ)": -333.1, "ωB97M-V in C-PCM": -337.6}, "energy_without_thermal_terms_by_ωB97M-V_kJ_per_mol": -385.9, "centre": "Ge2", "centre's_charge": 0.6, "centre's_neighbours": [{"atoms": "Ge2–H4", "group": "H(O), which leaves", "length_ang": 2.802, "bond_order": 0, "charge": 0.37}, {"atoms": "Ge2–Ge1", "group": "GeH₃", "length_ang": 2.453, "bond_order": 0.93, "charge": 0.2}, {"atoms": "Ge2–Ge3", "group": "GeH₃", "length_ang": 2.454, "bond_order": 0.93, "charge": 0.2}, {"atoms": "Ge2–O5", "group": "O", "length_ang": 1.773, "bond_order": 0.92, "charge": -1.04, "hydrogen_bonds_accepted": 1}, {"atoms": "Ge2–H11", "group": "H", "length_ang": 1.561, "bond_order": 0.9, "charge": -0.13}], "imaginary_modes_counted_as_real_per_cm": ["13i"]}], "barrier": {"at_25_C_kJ_per_mol": {"ωB97M-V": 128.7, "PBE0-D3(BJ)": 107.2, "r²SCAN-D4": 78.7, "LC-ωPBE-D3(BJ)": 151.4, "ωB97M-V in C-PCM": 130.6}, "range_over_the_methods_kJ_per_mol": 72.7, "that_range_as_percent_of_ωB97M-V's_barrier": 56, "by_ωB97M-V_it_runs": "from the separate reactants to saddle 1", "its_parts_by_ωB97M-V_kJ_per_mol": {"energy_in_a_vacuum": 32.3, "the_continuum": 57.1, "zero_point_energy": -4.4, "thermal_enthalpy": 3.1, "minus_T_times_entropy": 40.7}, "the_same_rise_by_the_structures'_B3LYP-D4_kJ_per_mol": 102.7}, "rates": [{"celsius": 25, "barrier_by_ωB97M-V_kJ_per_mol": 128.7, "log10_of_the_rate_per_second_with_1_mol_per_L_of_etchant": {"ωB97M-V": -9.8, "PBE0-D3(BJ)": -6.0, "r²SCAN-D4": -1.0, "LC-ωPBE-D3(BJ)": -13.7, "ωB97M-V in C-PCM": -10.1}, "log10_of_the_dilute_rate_constant_from_the_separate_reactants_by_ωB97M-V_L_per_mol_s": -9.8}, {"celsius": 80, "barrier_by_ωB97M-V_kJ_per_mol": 136.7, "log10_of_the_rate_per_second_with_1_mol_per_L_of_etchant": {"ωB97M-V": -7.3, "PBE0-D3(BJ)": -4.2, "r²SCAN-D4": 0.0, "LC-ωPBE-D3(BJ)": -10.7, "ωB97M-V in C-PCM": -7.6}}], "net_reaction": {"about": "That bond's reaction with the neutral reagent, between separate molecules in the continuum with no explicit water, each at 1 mol/L but for water, which is pure. The path's own products may differ from these, as by taking up water. Against eight measured equilibria, ωB97M-V's net reactions are 28 kJ/mol (109%) too favourable for the four in which HF replaces a borate's OH, and 6 (47%) off on average for the rest.", "smiles": "OO + [GeH3][GeH2][GeH3] >> O + [OH][GeH]([GeH3])[GeH3]", "free_energy_at_25_C_kJ_per_mol": {"ωB97M-V": -351.1, "PBE0-D3(BJ)": -346.7, "r²SCAN-D4": -348.1, "LC-ωPBE-D3(BJ)": -351.4, "CCSD(T)": -360.8, "ωB97M-V in C-PCM": -342.4}, "energy_without_thermal_terms_by_ωB97M-V_kJ_per_mol": -367.5}, "starts_in_the_search": 8306, "series": ["Ge–H, with H or GeH₃ on the centre, in which what changes is the number of GeH₃ groups on the centre", "MH–H with two M′H₃ groups, in which what changes is the elements M and M′", "GeH(GeH₃)₂–H with each etchant"], "structures_ang": {"the separate cluster": ["Ge 0.078 -1.775 1.013", "Ge -0.942 0.286 0.205", "Ge 0.616 1.564 -1.163", "H 1.325 -1.458 1.865", "H -0.905 -2.591 1.881", "H 0.518 -2.656 -0.175", "H -2.202 -0.053 -0.624", "H -1.400 1.145 1.406", "H -0.028 2.865 -1.689", "H 1.074 0.728 -2.376", "H 1.867 1.945 -0.344"], "the reactants' complex": ["Ge 0.313 -2.045 0.551", "Ge 1.324 0.171 0.585", "Ge 1.834 0.941 -1.668", "H 0.383 1.181 1.279", "O -2.686 1.378 1.252", "O -2.405 0.160 2.032", "O -2.304 0.653 -1.176", "H -0.896 -2.086 -0.403", "H -0.161 -2.469 1.958", "H 1.347 -3.082 0.062", "H 2.629 0.120 1.413", "H 0.550 1.026 -2.521", "H 2.802 -0.042 -2.360", "H 2.493 2.337 -1.654", "H -1.441 0.193 2.149", "H -2.437 0.944 -0.194", "H -1.345 0.619 -1.303"], "saddle 1": ["Ge 1.863 2.606 -0.952", "Ge 1.216 0.539 0.175", "Ge 0.631 -1.207 -1.414", "H -0.078 0.864 1.137", "O -1.063 0.114 1.610", "O -2.526 -0.450 2.431", "O -2.506 -2.685 0.946", "H 2.194 3.721 0.064", "H 3.106 2.384 -1.843", "H 0.713 3.103 -1.852", "H 2.372 0.058 1.088", "H -0.584 -0.767 -2.259", "H 1.794 -1.525 -2.381", "H 0.253 -2.513 -0.680", "H -3.141 0.197 2.049", "H -2.527 -1.846 1.489", "H -1.716 -2.595 0.393"], "the products' complex": ["Ge -0.103 -2.457 0.010", "Ge 0.218 -0.250 1.033", "Ge -1.906 0.978 0.996", "H 1.966 -0.055 -1.147", "O 1.479 0.656 0.177", "O 2.305 -0.493 -2.004", "O 0.649 2.896 -0.850", "H -0.468 -2.322 -1.487", "H 1.170 -3.333 0.091", "H -1.247 -3.245 0.692", "H 0.631 -0.457 2.524", "H -2.968 0.313 1.905", "H -1.738 2.439 1.479", "H -2.499 1.038 -0.431", "H 1.543 -0.984 -2.343", "H 0.011 3.258 -0.218", "H 0.957 2.020 -0.429"]}, "run_times": ["search by a learned potential (OrbMol-v2) plus a model of solvation, 3 runs (11 to 17 atoms): 18 to 1,019 s each on 16 vCPUs (AMD EPYC).", "convergence of saddles, with the descents to their ends, by B3LYP-D4 in C-PCM water, in PySCF, 2 runs (17 atoms): 163 to 1,468 s each on 8 vCPUs (AMD EPYC).", "relaxation of the lowest candidates by B3LYP-D4 in C-PCM water, in PySCF, 2 runs (17 atoms): 411 to 498 s each on 8 vCPUs (AMD EPYC).", "vibrations by B3LYP-D4 in C-PCM water, in PySCF, 4 runs (12 to 17 atoms): 214 to 389 s each on 16 vCPUs (AMD EPYC).", "relaxation of the lowest candidates by B3LYP-D4 in C-PCM water, in PySCF, 5 runs (3 to 12 atoms): 17 to 62 s each on 4 vCPUs (AMD EPYC).", "vibrations by B3LYP-D4 in C-PCM water, in PySCF, 4 runs (3 to 11 atoms): 7 to 227 s each on 4 vCPUs (AMD EPYC).", "search by a learned potential (OrbMol-v2) plus a model of solvation, 3 runs (3 to 6 atoms): 10 to 418 s each on 4 vCPUs (AMD EPYC).", "def2-TZVPD single points in PySCF, in four functionals in SMD water, and in ωB97M-V also in C-PCM and a vacuum, 8 runs (3 to 17 atoms): 18 to 507 s each on 4 vCPUs (AMD EPYC)."]}